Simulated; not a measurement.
{"formula": "Na3Ca3InP4", "space_group": "P6_3mc", "property": "shifts of the vibrations at Γ with pressure", "method": {"name": "harmonic modes at Γ, from force constants by perturbation theory in r²SCAN, in cells with 2% less and more volume, with the shape and atoms relaxed", "program": "The DFT code, with our own scripts for the modes and their slopes", "known_error": "In our tests on 14 insulators without moments, half of 62 measured slopes, all under 10 cm⁻¹ per GPa, were met within 0.4, and nine in ten within 1.1."}, "notes": ["A Grüneisen parameter is −d ln ν/d ln V, and a slope is that times the frequency over the bulk modulus, both at zero pressure and 0 K.", "In our tests, two codes' Grüneisen parameters differed by up to 0.15 for lines above 170 cm⁻¹, and mostly by up to 0.4 for those from 90 to 150, and none under 90 was compared. For a line near 90 cm⁻¹ that pressure softens fast, they were −5.9 and −4.4.", "Polar modes are taken at their transverse frequencies.", "The remaining notes are on the crystal's structure and ground state.", "The gap in r²SCAN is typically 20 to 30% too narrow, by our tests."], "values": {"highest_mode_slope_cm-1_per_GPa": 8.5, "highest_mode_gruneisen_parameter": 1.04, "least_gruneisen_parameter_of_modes_from_50_cm-1": 0.1, "modes": [{"frequency_cm-1": 59, "symmetry": "E2", "allowed_in": "Raman", "gruneisen_parameter": 1.8, "slope_cm-1_per_GPa": 2.6, "kinetic_energy_and_motion": "Ca 45%, P 35%, Na 17%"}, {"frequency_cm-1": 77, "symmetry": "E1", "allowed_in": "Raman and infrared", "gruneisen_parameter": 0.1, "slope_cm-1_per_GPa": 0.2, "kinetic_energy_and_motion": "Na 78%"}, {"frequency_cm-1": 82, "symmetry": "A2", "allowed_in": "neither Raman nor infrared", "gruneisen_parameter": 3.2, "slope_cm-1_per_GPa": 6.5, "kinetic_energy_and_motion": "Ca 58%, P 39%"}, {"frequency_cm-1": 85, "symmetry": "B1", "allowed_in": "neither Raman nor infrared", "gruneisen_parameter": 0.6, "slope_cm-1_per_GPa": 1.3, "kinetic_energy_and_motion": "In 71%, P 16%; shifts InP₄ groups"}, {"frequency_cm-1": 87, "symmetry": "E2", "allowed_in": "Raman", "gruneisen_parameter": 0.5, "slope_cm-1_per_GPa": 1.0, "kinetic_energy_and_motion": "Na 56%, Ca 26%"}, {"frequency_cm-1": 92, "symmetry": "E2", "allowed_in": "Raman", "gruneisen_parameter": 0.8, "slope_cm-1_per_GPa": 1.9, "kinetic_energy_and_motion": "In 55%, Ca 18%"}, {"frequency_cm-1": 98, "symmetry": "E2", "allowed_in": "Raman", "gruneisen_parameter": 1.8, "slope_cm-1_per_GPa": 4.3, "kinetic_energy_and_motion": "Na 48%, Ca 36%"}, {"frequency_cm-1": 100, "symmetry": "E1", "allowed_in": "Raman and infrared", "gruneisen_parameter": 0.8, "slope_cm-1_per_GPa": 1.9, "kinetic_energy_and_motion": "Na 48%, P 21%, Ca 16%"}, {"frequency_cm-1": 104, "symmetry": "A1", "allowed_in": "Raman and infrared", "gruneisen_parameter": 0.7, "slope_cm-1_per_GPa": 1.8, "kinetic_energy_and_motion": "Na 66%, In 30%"}, {"frequency_cm-1": 114, "symmetry": "B1", "allowed_in": "neither Raman nor infrared", "gruneisen_parameter": 0.6, "slope_cm-1_per_GPa": 1.7, "kinetic_energy_and_motion": "Na 87%"}, {"frequency_cm-1": 116, "symmetry": "B2", "allowed_in": "neither Raman nor infrared", "gruneisen_parameter": 2.1, "slope_cm-1_per_GPa": 6.1, "kinetic_energy_and_motion": "Ca 74%, Na 18%"}, {"frequency_cm-1": 136, "symmetry": "E2", "allowed_in": "Raman", "gruneisen_parameter": 2.1, "slope_cm-1_per_GPa": 6.8, "kinetic_energy_and_motion": "Ca 72%, Na 20%"}, {"frequency_cm-1": 142, "symmetry": "A1", "allowed_in": "Raman and infrared", "gruneisen_parameter": 0.9, "slope_cm-1_per_GPa": 3.2, "kinetic_energy_and_motion": "Ca 49%, In 25%, Na 20%"}, {"frequency_cm-1": 142, "symmetry": "E1", "allowed_in": "Raman and infrared", "gruneisen_parameter": 1.2, "slope_cm-1_per_GPa": 4.3, "kinetic_energy_and_motion": "P 32%, Na 28%, In 23%"}, {"frequency_cm-1": 143, "symmetry": "B1", "allowed_in": "neither Raman nor infrared", "gruneisen_parameter": 1.1, "slope_cm-1_per_GPa": 3.7, "kinetic_energy_and_motion": "Na 75%"}, {"frequency_cm-1": 144, "symmetry": "A2", "allowed_in": "neither Raman nor infrared", "gruneisen_parameter": 1.0, "slope_cm-1_per_GPa": 3.4, "kinetic_energy_and_motion": "Ca 36%, P 33%, Na 31%"}, {"frequency_cm-1": 148, "symmetry": "B2", "allowed_in": "neither Raman nor infrared", "gruneisen_parameter": 0.5, "slope_cm-1_per_GPa": 1.7, "kinetic_energy_and_motion": "P 70%, Ca 19%; turns InP₄ groups"}, {"frequency_cm-1": 149, "symmetry": "A1", "allowed_in": "Raman and infrared", "gruneisen_parameter": 1.2, "slope_cm-1_per_GPa": 4.3, "kinetic_energy_and_motion": "Na 66%, Ca 23%"}, {"frequency_cm-1": 154, "symmetry": "E2", "allowed_in": "Raman", "gruneisen_parameter": 0.5, "slope_cm-1_per_GPa": 1.8, "kinetic_energy_and_motion": "P 52%, Na 26%, Ca 17%"}, {"frequency_cm-1": 163, "symmetry": "E1", "allowed_in": "Raman and infrared", "gruneisen_parameter": 1.2, "slope_cm-1_per_GPa": 4.6, "kinetic_energy_and_motion": "P 57%, Na 25%, Ca 18%"}, {"frequency_cm-1": 176, "symmetry": "E1", "allowed_in": "Raman and infrared", "gruneisen_parameter": 1.85, "slope_cm-1_per_GPa": 7.9, "kinetic_energy_and_motion": "Ca 69%, P 18%"}, {"frequency_cm-1": 183, "symmetry": "E2", "allowed_in": "Raman", "gruneisen_parameter": 1.34, "slope_cm-1_per_GPa": 6.0, "kinetic_energy_and_motion": "Ca 51%, P 35%"}, {"frequency_cm-1": 183, "symmetry": "A1", "allowed_in": "Raman and infrared", "gruneisen_parameter": 0.71, "slope_cm-1_per_GPa": 3.2, "kinetic_energy_and_motion": "Ca 62%, P 32%"}, {"frequency_cm-1": 183, "symmetry": "E1", "allowed_in": "Raman and infrared", "gruneisen_parameter": 1.72, "slope_cm-1_per_GPa": 7.7, "kinetic_energy_and_motion": "P 44%, Ca 40%"}, {"frequency_cm-1": 188, "symmetry": "A1", "allowed_in": "Raman and infrared", "gruneisen_parameter": 1.65, "slope_cm-1_per_GPa": 7.5, "kinetic_energy_and_motion": "P 38%, Ca 32%, Na 30%"}, {"frequency_cm-1": 194, "symmetry": "E1", "allowed_in": "Raman and infrared", "gruneisen_parameter": 0.78, "slope_cm-1_per_GPa": 3.7, "kinetic_energy_and_motion": "Ca 44%, P 44%"}, {"frequency_cm-1": 195, "symmetry": "E2", "allowed_in": "Raman", "gruneisen_parameter": 1.49, "slope_cm-1_per_GPa": 7.1, "kinetic_energy_and_motion": "P 64%, Na 21%"}, {"frequency_cm-1": 200, "symmetry": "B1", "allowed_in": "neither Raman nor infrared", "gruneisen_parameter": 1.21, "slope_cm-1_per_GPa": 5.9, "kinetic_energy_and_motion": "P 74%; bends InP₄ groups"}, {"frequency_cm-1": 209, "symmetry": "E1", "allowed_in": "Raman and infrared", "gruneisen_parameter": 1.28, "slope_cm-1_per_GPa": 6.5, "kinetic_energy_and_motion": "P 60%, Ca 29%"}, {"frequency_cm-1": 218, "symmetry": "B1", "allowed_in": "neither Raman nor infrared", "gruneisen_parameter": 1.08, "slope_cm-1_per_GPa": 5.8, "kinetic_energy_and_motion": "Ca 79%"}, {"frequency_cm-1": 230, "symmetry": "E2", "allowed_in": "Raman", "gruneisen_parameter": 1.71, "slope_cm-1_per_GPa": 9.6, "kinetic_energy_and_motion": "Na 70%"}, {"frequency_cm-1": 248, "symmetry": "B1", "allowed_in": "neither Raman nor infrared", "gruneisen_parameter": 0.82, "slope_cm-1_per_GPa": 5.0, "kinetic_energy_and_motion": "Ca 84%"}, {"frequency_cm-1": 248, "symmetry": "E2", "allowed_in": "Raman", "gruneisen_parameter": 1.02, "slope_cm-1_per_GPa": 6.2, "kinetic_energy_and_motion": "P 82%; bends InP₄ groups"}, {"frequency_cm-1": 250, "symmetry": "B2", "allowed_in": "neither Raman nor infrared", "gruneisen_parameter": 2.33, "slope_cm-1_per_GPa": 14.2, "kinetic_energy_and_motion": "Na 71%, P 22%"}, {"frequency_cm-1": 252, "symmetry": "A2", "allowed_in": "neither Raman nor infrared", "gruneisen_parameter": 2.17, "slope_cm-1_per_GPa": 13.3, "kinetic_energy_and_motion": "Na 65%, P 29%"}, {"frequency_cm-1": 257, "symmetry": "E1", "allowed_in": "Raman and infrared", "gruneisen_parameter": 1.63, "slope_cm-1_per_GPa": 10.2, "kinetic_energy_and_motion": "Na 58%, Ca 25%, P 15%"}, {"frequency_cm-1": 301, "symmetry": "A1", "allowed_in": "Raman and infrared", "gruneisen_parameter": 1.05, "slope_cm-1_per_GPa": 7.7, "kinetic_energy_and_motion": "P 90%; stretches In–P antisymmetrically"}, {"frequency_cm-1": 305, "symmetry": "B1", "allowed_in": "neither Raman nor infrared", "gruneisen_parameter": 1.03, "slope_cm-1_per_GPa": 7.7, "kinetic_energy_and_motion": "P 90%; stretches In–P antisymmetrically"}, {"frequency_cm-1": 316, "symmetry": "E2", "allowed_in": "Raman", "gruneisen_parameter": 1.5, "slope_cm-1_per_GPa": 11.5, "kinetic_energy_and_motion": "P 78%; stretches In–P antisymmetrically"}, {"frequency_cm-1": 326, "symmetry": "E1", "allowed_in": "Raman and infrared", "gruneisen_parameter": 1.3, "slope_cm-1_per_GPa": 10.4, "kinetic_energy_and_motion": "P 78%; stretches In–P antisymmetrically"}, {"frequency_cm-1": 332, "symmetry": "A1", "allowed_in": "Raman and infrared", "gruneisen_parameter": 1.06, "slope_cm-1_per_GPa": 8.6, "kinetic_energy_and_motion": "P 97%; stretches In–P"}, {"frequency_cm-1": 334, "symmetry": "B1", "allowed_in": "neither Raman nor infrared", "gruneisen_parameter": 1.04, "slope_cm-1_per_GPa": 8.5, "kinetic_energy_and_motion": "P 90%; stretches In–P symmetrically"}], "bulk_modulus_GPa": 41, "percent_change_of_axes_for_1_percent_of_volume": {"a": 0.34, "c": 0.32}}, "structure": {"cell": {"a": 9.354, "c": 7.103}, "sites": [["Na", "6c", 0.1364, 0.8636, 0], ["Ca", "6c", 0.472, 0.528, 0.3372], ["In", "2b", "1/3", "2/3", 0.7171], ["P", "2b", "1/3", "2/3", 0.0799], ["P", "6c", 0.1862, 0.8138, 0.5988]], "relaxed_in": "r²SCAN", "starting_structure": "a measured one from the Crystallography Open Database"}, "ground_state": {"method": "r²SCAN", "program": "dft", "energy_above_hull_meV_per_atom": 5, "magnetic_order": "none"}, "notes_on_the_results": {"notes": ["A separate calculation of its harmonic spectrum, by frozen waves, found no imaginary mode at its own wavevectors."]}, "run_times": {"this_property": ["r²SCAN relaxation in a fixed cell, 5 runs (22 atoms, 96 k-points): from 13 s (1 step) to 31 s (4 steps) on 16 vCPUs (AMD EPYC), summing to 1.9 min.", "r²SCAN DFPT Γ-point phonons with their ground state, 4 runs (22 atoms): from 3.8 min (80 k-points) to 6.1 min (189 k-points) on 16 vCPUs (Intel Xeon), summing to 20 min.", "Together these used 5.8 vCPU-hours."]}}